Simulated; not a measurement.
{"formula": "CsIO3", "space_group": "R3m", "property": "relaxed structure and ground state", "method": {"name": "rVV10", "program": "VASP 6.6.1", "in_general": "The crystal is relaxed with density functional theory in VASP, a plane-wave PAW code, using rVV10, a nonlocal van der Waals functional, with spin. DFT starts from a learned potential's guess (PET-MAD or PET-OMat) where that lies near the starting structure, and from the starting structure too where the guess goes far. A few collinear magnetic orders are tried wherever a moment survives, and the relaxation keeps the starting symmetry unless such an order lowers it. All this is at 0 K, for perfectly ordered crystals, without zero-point energy, spin–orbit coupling or a Hubbard U. VASP gives the energies, forces and stresses, and our own optimiser moves the atoms and the cell, with the stress corrected for the finite cutoff."}, "structure": {"cell": {"a": 6.574, "c": 8.101}, "sites": [["Cs", "3a", 0, 0, 0], ["I", "3a", 0, 0, 0.4816], ["O", "9b", 0.1438, 0.8562, 0.375]], "relaxed_in": "rVV10", "starting_structure": "a calculated one from the Open Quantum Materials Database", "before_relaxation": {"space_group": "R3m", "cell": {"a": 6.53, "c": 8.004}, "sites": [["Cs", "3a", 0, 0, 0], ["I", "3a", 0, 0, 0.4803], ["O", "9b", 0.1435, 0.8565, 0.373]]}}, "values": {"volume_Å3_per_atom": 20.21, "density_g_per_cm3": 5.06, "formation_energy_eV_per_atom": -1.107, "band_gap_eV": 2.7, "least_direct_gap_eV": 2.7, "magnetic_order": "none"}, "notes_on_the_results": {"notes": ["Relaxed CsIO₃: space group R3m, 5 atoms in the primitive cell, 20.21 Å³ per atom, 5.06 g/cm³", "Neighbours: Cs has 12 O (3 at 3.20, 6 at 3.31 and 3 at 3.45 Å) [CsO₁₂ cuboctahedron]. I has 3 O at 1.85 Å [IO₃ trigonal pyramid]. O has 1 I at 1.85 Å and 4 Cs (1 at 3.20, 2 at 3.31 and 1 at 3.45 Å).", "Formation energy: −1.107 eV per atom, from bcc Cs (space group Im-3m), solid I₂ (space group Cmce) and O₂ molecules.", "Magnetism: no moments survive from a start with parallel spins.", "Band gap (rVV10): 2.70 eV, direct, at the zone-boundary point k = (0, 0, 1.5). Here k is in the reciprocal axes of the conventional cell."]}, "run_times": {"this_calculation": ["VASP, rVV10 single point, 2 runs (5 atoms): 20 s (256 k-points) and 25 s (54 k-points, spin-polarised, light settings) on 16 vCPUs (AMD EPYC).", "The learned potential PET-OMat, finite-difference Hessian to precondition DFT's relaxation (5 atoms): 7 s on 4 vCPUs (Intel Xeon).", "VASP, rVV10 relaxation (5 atoms, 54 k-points, 4 steps): 98 s on 16 vCPUs (AMD EPYC).", "VASP, rVV10 single point with band energies (5 atoms, 108 k-points, bands at 86 k-points): 26 s on 16 vCPUs (AMD EPYC).", "Together these used 46 vCPU-minutes."]}}